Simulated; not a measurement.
{"formula": "BaGeOF4", "space_group": "Pbcm", "property": "point defect", "of": {"defect": "Ba vacancy"}, "method": {"name": "r²SCAN supercell at one k-point, searched from several starting structures in PBEsol, corrected for its size, and set against HSE06's band edges", "program": "VASP 6.6.1, with our DFT code for the band edges and the permittivity, and pydefect 0.10.1 for the correction", "known_error": "This sort of defect wasn't checked systematically, but donors' levels deeper than 0.1 eV were 0.4 eV from measured ones on average, and anion vacancies' 0.6 eV, and localised holes were up to 0.8 eV too deep; formation energies were 0.5 eV off for Schottky and Frenkel pairs, nearly all in halides, and a like calculation of neutral oxygen vacancies was 0.8 eV off."}, "notes": ["Charges from +2 to −2 were calculated, in a supercell of 112 atoms whose images lie 10.7 Å apart. There, at one mean-value k-point, away from Γ, VASP relaxed 41 defect structures with PBEsol, and then, with r²SCAN, the best at each charge that the defect held. A relaxation stops, often at its first step in the second functional, once it is predicted to gain under 4 meV more in the first or 8 meV in the second, and that gain is counted. One that runs out of steps may have up to 50 meV left. The size correction (after Kumagai and Oba) uses a static permittivity of 8.7 to 11.4 by axis.", "Each charge's spin was chosen at a k-point that splits degenerate levels, and in PBEsol unless another came close there, so a higher one may be the true one. Only the nearest neighbours are listed, so longer bonds may be left out. HSE06 often makes so wide a gap too narrow, by a few tenths of an eV or, in the widest, by over 2 eV, so levels may lie further from one edge or both than is given, and one just inside the true gap may be missed. The edges' error also passes into the formation energies of charged states, and of those with a shallow or localised carrier.", "The remaining notes are on the crystal's structure and ground state.", "The gap of a halide in r²SCAN is typically 25 to 35% too narrow, by our tests."], "caution": "Some of these results are doubtful; see the notes after them.", "values": {"host_band_gap_eV": 6.28, "stable_charges": null, "transition_levels": [{"charges": "0/-1", "above_valence_band_eV": null, "below_conduction_band_eV": null}, {"charges": "-1/-2", "above_valence_band_eV": 2.35, "below_conduction_band_eV": 3.93, "kind": "hole localised at the defect"}], "formation_energy_with_fermi_level_at_valence_band_top_eV": {"+2": 3.74, "0": null, "-1": 5.42, "-2": 7.78}, "formation_energy_with_fermi_level_in_mid_gap_eV": 1.5, "growth_for_these_energies": {"favours_the_defect": "most", "chemical_potentials_from_elements_at_0_K_eV": {"Ba": -7.3}, "in_equilibrium_with": ["O₂ gas at 1000 K and 1 bar", "solid GeO₂ from the Materials Project", "solid BaGeF₆ from the Materials Project"]}, "opposite_growth": {"chemical_potentials_from_elements_at_0_K_eV": {"Ba": -5.24}, "in_equilibrium_with": ["elemental Ge", "solid BaF₂ from the Materials Project", "solid GeO₂ from the Materials Project"], "adds_to_formation_energy_eV": 2.06}, "unpaired_electrons": {"-1": 1, "-2": 0}, "capture_of_a_carrier": {"charge_before": -1, "captures": "electron", "zero_phonon_line_eV": 3.93, "relaxation_energy_eV": 1.65, "mean_phonon_energy_meV": 53, "huang_rhys_factor": 31.1, "classical_barrier_to_nonradiative_capture_eV": 0.79, "emission_peak_if_radiative_eV": 2.28, "emission_width_at_300_K_eV": 0.79}}, "structure": {"cell": {"a": 5.304, "b": 13.34, "c": 5.34}, "sites": [["Ba", "4d", 0.2362, 0.1008, 0.25], ["Ge", "4d", 0.1994, 0.8234, 0.25], ["O", "4c", 0.941, 0.25, 0], ["F", "4d", 0.0809, 0.4093, 0.25], ["F", "4d", 0.4902, 0.2689, 0.25], ["F", "8e", 0.321, 0.5837, 0.517]], "relaxed_in": "r²SCAN", "starting_structure": "a guess, made by putting other elements into another crystal's structure, and relaxing or resizing it with learned potentials"}, "ground_state": {"method": "r²SCAN", "program": "our DFT code", "energy_above_hull_meV_per_atom": 0, "magnetic_order": "none"}, "notes_on_the_results": {"notes": ["Aligned by the mean electrostatic potential, HSE06's valence-band top lies 0.88 eV below r²SCAN's, and its conduction-band bottom 0.40 eV above r²SCAN's, whose gap is 5.00 eV with the supercell's settings. Unless it is said below, a deep level stays put while those edges move, so its depth changes by that edge's shift.", "The level (0/−1) isn't given: a further hole may well be held like the one before it, but this method can't show how deeply. At the level (−1/−2) the hole is localised on a single O (one with 1 Ba and 2 Ge neighbours). Its energy is taken from the orbital that it empties, in the distorted cell with that orbital filled, since r²SCAN would spread it out, and moves with the valence-band top from r²SCAN to HSE06.", "At a charge of −2, its 8 nearest F (at first 2.62 to 3.06 Å away) move about 0.1 Å outwards, and its 2 nearest O (at first 2.86 Å away) move about 0.1 Å outwards. At a charge of +2, with two unpaired electrons and 99% of the atoms' spin on two O, one O atom nearby moves 2.8 Å, into the empty site, and then has 1 O at 1.22 Å, while one other O atom moves 2.5 Å towards the site. At a charge of −1 the defect has the localised hole. 83% of its orbital is on one O. The O's 2 bonds to Ge, of 1.80 Å, lengthen by 0.12 Å, and its bond to Ba, of 2.74 Å, lengthens by 0.20 Å.", "At a charge of −1 the defect can capture an electron from the conduction-band bottom, which frees 3.93 eV. The atoms then move, by 3.5 amu^½ Å in mass-weighted distance, and give 1.65 eV to phonons, so the emission peaks at 2.28 eV. Of that relaxation, 0.45 eV is the correction for the cell's size, mostly for the ions' polarisation beyond it. The motion and its forces are only those within the cell. By the forces that set off that motion, the phonons' mean energy is 53 meV, and so the Huang–Rhys factor is 31. That makes the band 0.70 eV wide at half its height in the cold, and 0.79 eV at 300 K. The two states' parabolas cross 0.79 eV up, which is the classical barrier to capture without light. Any error in HSE06's gap passes into these energies. Stiff modes rule the phonons' mean energy, so the Huang–Rhys factor is a lower bound. The electron is taken from its band's edge, though by this method it first traps itself in this crystal, by 1.03 eV, which would lower the zero-phonon line by as much. In our tests in GaN, this method's emission peaks were 0.15 to 0.9 eV too low.", "At a charge of +2 and 0 at least one starting structure didn't settle, or rearranged the whole cell, and is left out. At a charge of 0 or above, the vacancy's holes can bond the anions around it in many ways. So further starting structures brought those anions together, or moved one towards the empty site. The most promising new structures, if any, were also relaxed in r²SCAN, and count where it finds them clearly lower. A still lower one isn't ruled out.", "These further numbers aren't settled. By r²SCAN's own states, at +2, +1, 0, −1 and −2, without the trapped one, the metastable (0/−1) lies 0.24 eV above the valence-band top, and (+2/−1) lies 0.84 eV above the valence-band top.", "By this method a hole also traps itself in the perfect crystal, by 1.08 eV, so no more than the rest of its depth binds it to the defect. Whether a charge more positive than 0 is stable isn't known, since that turns on an energy that this method can't give.", "These numbers aren't settled, and are only for information. The charges that came out stable are +2, −1 and −2. With the Fermi level at the valence-band top, the formation energy came out at 5.55 eV at a charge of +1 and 5.17 eV or less at 0. A bound isn't a run's energy, but that of the next charge with a weakly bound carrier added. Counted from the valence-band top, the runs put the level (+2/−1) at 0.56 eV.", "F₂ and O₂ are taken as no richer than at 1000 K and 1 bar, and all else is at 0 K. With the Fermi level less than 2.39 eV below the conduction-band bottom its energy is below zero, so it would form until it had pushed the Fermi level back."]}, "run_times": {"this_property": ["Our DFT code, r²SCAN single point (28 atoms, 36 k-points): 16 s on 4 vCPUs (AMD EPYC).", "Our DFT code, HSE06 single point with band energies (28 atoms, 18 k-points, bands at 2 k-points): 96 s on 16 vCPUs (Intel Xeon).", "Our DFT code, r²SCAN single point with band energies (28 atoms, 64 k-points, bands at 4 k-points): 31 s on 4 vCPUs (AMD EPYC).", "Our DFT code, r²SCAN DFPT Γ-point phonons, permittivity and Born charges with their ground state (28 atoms, 36 k-points, further k-points of its own for the field's response): 82 s on 16 vCPUs (Intel Xeon).", "pydefect, finite-size charge corrections, 33 runs: 2 to 4 s each on 4 vCPUs, summing to 80 s.", "Its runs, timed or not, include those on the perfect crystal, and any on an element, but not those behind its hull of competing phases."]}}